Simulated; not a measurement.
{"formula": "HfRhAs", "space_group": "F-43m", "property": "Raman spectrum", "method": {"name": "harmonic modes at Γ, from force constants, Born charges and Raman tensors by perturbation theory in r²SCAN, with Placzek's formula for a powder's areas at 532 nm and 300 K, off resonance", "program": "The DFT code, with our own scripts for the modes, their symmetries and their areas", "known_error": "In our tests on 40 insulators, half of 110 measured Raman lines were met within 1.4%, and nine in ten within 7%."}, "notes": ["Strongest means of largest area. Widths aren't calculated, and a narrow line may stand taller.", "Only a few kinds of bond are examined in naming a mode's motion, so it may also stretch others.", "Stability away from Γ wasn't calculated.", "The values leave out spin–orbit coupling."], "caution": "Some of these results are doubtful; see the notes after them.", "structure": {"cell": {"a": 6.045}, "sites": [["Hf", "4a", 0, 0, 0], ["Rh", "4c", 0.25, 0.25, 0.25], ["As", "4b", 0.5, 0.5, 0.5]], "relaxed_in": "r²SCAN", "starting_structure": "a calculated one from the Alexandria database"}, "values": {"lines_allowed_by_symmetry": 2, "strongest_line_cm-1": null, "strongest_line_percent_of_area": null, "strongest_line_efficiency_1e-9_per_cm_per_sr": null, "total_efficiency_1e-9_per_cm_per_sr": null, "lines": [{"frequency_cm-1": 176, "symmetry": "T2", "area_percent_of_strongest": null, "kinetic_energy_and_motion": "As 58%, Hf 39%"}, {"frequency_cm-1": 211, "symmetry": "T2", "area_percent_of_strongest": null, "kinetic_energy_and_motion": "Rh 68%, As 21%; stretches Rh–As"}], "optical_modes_by_where_symmetry_allows_them": {"Raman and infrared": "2T2"}, "mean_electronic_permittivity": 15.92}, "ground_state": {"method": "r²SCAN", "program": "dft", "energy_above_hull_meV_per_atom": 0, "magnetic_order": "none"}, "notes_on_the_results": {"notes": ["In r²SCAN the least direct gap is only 0.70 eV, just under our limit of 0.7 eV, below which a response of third order depends strongly on the gap, and may not be converged. So the lines' areas are unsettled, and nothing that rests on them counts as a value.", "By the unsettled areas, the line of largest area, at 211 cm⁻¹ and of symmetry T2, has an efficiency of 18463 × 10⁻⁹ per cm and steradian, and 92% of the area of all the transverse lines. Together, they have 20001 × 10⁻⁹ per cm and steradian.", "With a least direct gap of only 0.70 eV in r²SCAN, the Raman strengths are rough, and in our test a gap of 1.2 eV gave ZnO the wrong strongest line. They grow fast as a gap narrows, so any error in the gap shows in them, and a laser of 2.33 eV that is near the real gap, or above it, gives other strengths, by resonance.", "Polar modes are given at their transverse frequencies, with only the Raman area that is scattered within about 15 cm⁻¹ of those. Their longitudinal and oblique waves scatter at other frequencies, up to 240 cm⁻¹, and are left out of the lines, the total and the shares.", "The remaining notes are on the crystal's structure and ground state.", "At its size, the gap in r²SCAN is typically 20 to 40% too narrow, by our tests, and can be under half the real one."]}, "run_times": {"this_property": ["r²SCAN DFPT Γ-point phonons, permittivity and Born charges with their ground state (3 atoms, 9×9×9 k-mesh, 12×12×12 k-mesh for the density and further k-points of its own for the field's response): 45 s on 4 vCPUs (Intel Xeon).", "r²SCAN DFPT Raman tensors and χ⁽²⁾ with their ground state (3 atoms, 6×6×6 k-mesh, 13×13×13 k-mesh for the density and further k-points of its own for the field's response): 1.9 min on 16 vCPUs (Intel Xeon).", "Together these used 33 vCPU-minutes."]}}